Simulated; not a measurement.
{"step": "BHF* → BF* + H*", "face": "Ir(111)", "about": "Part of a network of reactions for the thermal atomic layer deposition of Ir on itself. The slab was cut from the crystal at rev-vdW-DF2's lattice (a = 3.859 Å), and is 11.1 Å thick, with its lowest 67% of atoms held. In rev-vdW-DF2's tests of this slab with Cl, CO and an adatom, a finer k-mesh than the energies' moved an energy of adsorption by up to 0.02 eV (1.0%), a wider cell (where the site was the same) by 0.05 eV (2.3%), and more held layers by 0.06 eV (2.9%), where the percentages are of those energies' mean size.", "method": "Plane-wave PAW DFT in our DFT code. rev-vdW-DF2 made the structures and vibrations, from starts that learned potentials proposed, and r²SCAN+rVV10, optB88-vdW and RPBE are single points on those structures. optB88-vdW is close kin to rev-vdW-DF2, so their agreement shows little, and RPBE has no dispersion, so it binds large fragments too weakly. A star marks what is adsorbed. Each fragment is alone in its cell on a clean face, where a film that grows is crowded and rough. Energies are electronic, with no zero-point energy unless they say so. The slab is Ir96, with its lowest 64 atoms held, in a cell of 1.03 nm² by 27.5 Å, with a dipole correction. Its k-mesh is 2×2 shifted for structures and 3×3 shifted for energies, which are extrapolated from a Gaussian smearing of 0.2 eV. Each energy had a search for lower electronic states. rev-vdW-DF2's also tested for a magnet, and the other methods have spin only where it found one. Wavenumbers are with the slab held still, so by the reduced mass the stretch of a bond to one of its atoms is too low, by up to about half where that atom is much the lighter. Reactants and products are each at their lowest found, and apart, from runs that aren't among those timed here. Atoms count as bonded within 1.22 times the sum of their covalent radii plus 0.1 Å, and hollows of different stacking aren't told apart.", "search": "The learned potential PET-MAD began 18 scans and 40 guesses with the bonds half made, and refined the lowest, which it also tried at 24 other places. Another learned potential climbed from 32 copies of the lowest tops. DFT tried 3 of the lowest paths, and a lower one may exist. Moves between sites and conformers are taken to be faster than the step. One calculator jumped between all these structures, which is the likely cause of any warning on its trajectory's energy.", "known_errors": ["Against 15 barriers of small molecules on Ru, Rh, Ir and NiAl, derived from measurements (three are those of functionals that match molecular beams, one of them RPBE), the mean absolute error was 0.41 eV (46% of the mean size) in rev-vdW-DF2, 0.50 (55%) in r²SCAN+rVV10, 0.35 (39%) in optB88-vdW and 0.16 (18%) in RPBE. On average rev-vdW-DF2 put the 7 from the gas 0.56 eV (77%) too low, the 5 splittings on the surface 0.29 eV (31%) too low and the 3 recombinations 0.28 eV (22%) too high. In rev-vdW-DF2, 29 differences between them of over 0.2 eV (0.87 on average) were 58% off, and 86% had the right sign. So rev-vdW-DF2 missed our pass mark (0.2 eV and 25%, with differences under 50% off and 85% right in sign). RPBE met it. Trends between faces are barely tested. No measured case had a halogen, a precursor or a large ligand, or was on Mo or a silicide.", "A random 162 steps were searched again on PET-MAD alone, about three times as hard and from another seed. In rev-vdW-DF2 its top was over 0.1 eV lower (about 14% of a typical barrier) in 24, and that much higher in 11. Only 10 of the lower ones were converged saddles that lead to the products, and those were at most 0.5 eV lower.", "As a test of the program alone, VASP made r²SCAN+rVV10 single points on the same structures for 1099 steps of smaller fragments without spin. Its barriers differed from our DFT code's by a mean 0.004 eV (0.6% of their mean size), and by at most 0.03."], "outcome": "The top is a saddle that was converged on DFT's forces, with a negative curvature along its mode. DFT relaxations from its two sides gave the structures before and after it. Those could stop at 0.05 eV/Å, so either may be a shelf and no true minimum. The saddle's mode hardly changes the reacting B–H distance, so it's mainly another motion, such as a turn, a slide or an approach to the slab.", "top_above_the_reactants_eV": {"rev-vdW-DF2": 0.06, "r²SCAN+rVV10": 0.06, "optB88-vdW": 0.08, "RPBE": 0.08, "range": "0.02 eV, of values near zero (0.02 eV without RPBE)"}, "reaction_energy_eV": {"rev-vdW-DF2": -1.43, "r²SCAN+rVV10": -1.59, "optB88-vdW": -1.29, "RPBE": -1.35, "range": "0.30 eV, 21% of their mean size (0.30 eV without RPBE)", "signs": "agree"}, "rates": {"about": "By transition-state theory, at kT/h over the highest in free energy of the top and the two sides, with no tunnelling, diffusion or count of equivalent paths. Where two fragments meet, a constant is per site, and is to be multiplied by both coverages. The adsorbate's atoms vibrate harmonically on a rigid slab, with imaginary modes and those under 50 cm⁻¹ raised to that, which understates the entropy of what is loosely bound.", "°C": [200, 300, 400], "forward": {"rev-vdW-DF2_zero_point_change_to_the_top_eV": -0.01, "rev-vdW-DF2_prefactor_over_the_top_at_300_°C_per_s": "1.5e+12", "log10_rate_constant_per_s": {"rev-vdW-DF2": [11.7, 11.8, 11.9], "r²SCAN+rVV10": [11.7, 11.8, 11.9], "optB88-vdW": [11.5, 11.6, 11.7], "RPBE": [11.5, 11.6, 11.7], "range": [0.2, 0.2, 0.2], "range_without_RPBE": [0.2, 0.2, 0.2]}}, "backward": {"rev-vdW-DF2_zero_point_change_to_the_top_eV": 0.04, "rev-vdW-DF2_prefactor_over_the_top_at_300_°C_per_s": "1.3e+13", "log10_rate_constant_per_s": {"rev-vdW-DF2": [-3.1, -0.3, 1.7], "r²SCAN+rVV10": [-4.8, -1.7, 0.5], "optB88-vdW": [-1.9, 0.7, 2.5], "RPBE": [-2.5, 0.2, 2.1], "range": [2.9, 2.4, 2.0], "range_without_RPBE": [2.9, 2.4, 2.0]}}}, "in_rev-vdW-DF2": {"apart": {"BHF*": "B to 1 Ir", "BF*": "B to 3 Ir", "H*": "H to 1 Ir"}, "along_the_path": {"before": {"eV_against_the_top_on_the_structures_mesh": -0.05, "parting_B1–H2_Å": 1.21, "bonded": "B to 1 Ir"}, "top": {"eV_against_the_top_on_the_structures_mesh": 0.0, "parting_B1–H2_Å": 1.22, "bonded": "B to 1 Ir"}, "after": {"eV_against_the_top_on_the_structures_mesh": -1.53, "parting_B1–H2_Å": 2.22, "bonded": "B to 3 Ir; H to 1 Ir"}}, "at_the_top": {"bonds_to_the_slab_Å": {"B1–Ir(s)": [2.06]}, "own_bonds_Å": {"B1–H2": 1.22, "B1–F3": 1.33}, "bader_charge_e": 0.16, "bader_charges_e": {"B1": 1.54, "H2": -0.56, "F3": -0.83}, "work_function_eV": {"clean": 5.75, "with_it": 5.86}, "d_band_centre_of_the_bonded_atoms_when_clean_eV": -2.13, "largest_move_of_a_slab_atom_Å": 0.11, "wavenumbers_cm-1": "78i 30 98 231 483 680 1013 1181 2354", "structure_Å": "B1 0.00 0.00 2.06; H2 -0.23 1.12 2.49; F3 -0.10 -0.99 2.96; Ir(s) 0.60 -0.32 0.11"}}, "run_times": ["a search for a fragment's poses with the learned potential PET-MAD (99 atoms): 222 s on 16 vCPUs (Intel Xeon).", "a search for a step's saddles with the learned potential PET-MAD (99 atoms): 1,414 s on 16 vCPUs (Intel Xeon).", "rev-vdW-DF2 search for a saddle and its ends in our DFT code, with the learned potential PET-MAD choosing the steps, 2 runs (99 atoms): 724 to 3,537 s each on 16 vCPUs (AMD EPYC, Intel Xeon).", "rev-vdW-DF2 relaxation of a slab in our DFT code (96 atoms): 58 s on 16 vCPUs (AMD EPYC).", "rev-vdW-DF2 single point on a slab in our DFT code, with a search for lower electronic states, 3 runs (96 to 99 atoms): 30 to 1,256 s each on 16 vCPUs (AMD EPYC, Intel Xeon).", "r²SCAN+rVV10 single point on a slab in our DFT code, with a search for lower electronic states, 2 runs (96 to 99 atoms): 206 to 810 s each on 16 vCPUs (AMD EPYC, Intel Xeon).", "optB88-vdW single point on a slab in our DFT code, with a search for lower electronic states, 2 runs (96 to 99 atoms): 52 to 65 s each on 16 vCPUs (AMD EPYC).", "RPBE single point on a slab in our DFT code, with a search for lower electronic states, 2 runs (96 to 99 atoms): 39 to 238 s each on 16 vCPUs (AMD EPYC, Intel Xeon).", "searches for saddles and their ends with a learned potential, and not DFT (99 atoms): 12 s on one shared H100.", "rev-vdW-DF2 force constants of an adsorbate by finite differences in our DFT code (99 atoms): 594 s on 16 vCPUs (AMD EPYC)."]}